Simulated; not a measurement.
{"property": "hyperfine couplings of a paramagnetic defect, as ESR and ENDOR would see them", "host": "β-Si₃N₄", "formula": "Si3N4", "defect": "Sb on a site of N", "symbol": "Sb_N", "charge": -1, "spin_S": "1/2", "lies_on": "site 2 of N's 2 kinds (3 Si at a mean 1.74 Å in the crystal)", "method": "Every coupling is calculated by DFT, and not measured, in the plane-wave PAW program VASP 6.6.1 (a patched build), with the tensors as in Szász, Hornos, Marsman and Gali (Phys. Rev. B 88, 075202). Each is under its method's name: the screened hybrid HSE06; DD-PBE0, an unscreened hybrid with a share of 1/ε∞ = 0.248 of exact exchange (with ε∞ from r²SCAN in our DFT code); the meta-GGA r²SCAN; or the GGA PBEsol. With less exact exchange a trapped carrier tends to spread further. The cell has 168 sites, on r²SCAN's lattice from our DFT code, with the Γ point alone, a cutoff of 400 eV and the PAW files N, Sb_d_GW and Si_GW. The starting structure and the spin came from an earlier search over sites, shapes and spins, in r²SCAN and HSE06 in our DFT code. HSE06 relaxed it at that spin, aiming at forces under 0.05 eV/Å. Each method was then made self-consistent at that one structure and spin, from HSE06's orbitals. The contact term includes VASP's perturbative term for the core's polarisation at N, which VASP finds with a GGA's potential in every method. It leaves out the frozen core's polarisation at Sb and Si. The calculation is scalar-relativistic, with no spin–orbit coupling, and so has no g shift and no orbital term. It has no vibrations either. Nuclear spins, moments and abundances are from EasySpin's table, after Stone (IAEA INDC(NDS)-0658 and 0650).", "lab_check": "For nuclei other than transition-metal guests' own, the method passed its check against 73 measured couplings of 45 centres: HSE06's median error in a coupling's size was 7%, with 65 within 30%. DD-PBE0's was 7%, r²SCAN's 10% and PBEsol's 19%. HSE06's median error in 16 measured quadrupole couplings' sizes was 8%, and 58 of 71 centres had the point group of their source's model. Signs weren't checked, and many of the measured values were read from abstracts or from others' tables. Another 8 measured centres have no finished calculation.", "known_error": "In tests in HSE06 on a few centres, the largest coupling of the atom with the most spin changed by up to 7% in a cell twice as large (5 centres, in SiC, AlN, Si₃N₄ and HfO₂), by up to 3% with a higher cutoff and finer grids (9 centres), and by under 1% when relaxed further (10). In the first two of those tests, weaker couplings changed by up to 11% and 6%. All of those were at the Γ point. For five more centres in smaller cells of InGaZnO₄, In₂O₃ and ZnO, three of them at a mean-value point, the higher cutoff and finer grids changed none by over 4%. In narrower gaps the spin reaches further, and the errors are larger: for Se⁺ in Si, in PBEsol, 512 sites on a mesh changed the nearest Si's coupling by about 20%, and a weaker one by over a factor of two. Each PAW file was tested on a few small radicals or free ions, against all-electron X2C in PySCF in the same functional, with the coupling's operator by our own code. Each isotope below has VASP's error in a for the worst test with s-like spin, and for the worst with pure p or d spin, whose a comes from polarisation alone, where there was such a test. Those errors are percentages of the all-electron HSE06 value, and a positive one lies on the side away from zero. With p or d spin, much of r²SCAN's and PBEsol's difference from HSE06 in a is this error in the core's treatment, so b and the atoms' spins compare the functionals more fairly. The field gradients weren't tested in that way. Quadrupole couplings of B, Zn, Ga, Ge and In may be somewhat off. Searching 47 defects again, with three times the random moves, found a state that was over 0.1 eV lower at 5 of their 154 stable charges (3%), all in oxides.", "definitions": "Couplings are for H = S·A·I, with the state's whole spin S, and include the sign of the isotope's magnetic moment. The isotropic part a is the contact term. The axial part b is half of the dipolar principal value of largest size, so an axial tensor has a + 2b along its axis and a − b across it. At g = 2, 28.0 MHz splits a line by 1 mT. Vzz is the electric field gradient's principal value of largest size, and η is |Vxx − Vyy|/|Vzz|. In the methods other than HSE06, b and Vzz are from the principal values whose axes lie nearest to HSE06's. An atom's spin is the net spin, in electrons, of all the space that is nearer to it than to any other atom, so a vacancy's is shared among its neighbours. The parts by angular momentum are those within its PAW sphere, which misses much of a diffuse orbital and can take in some of a neighbour's. Places are in Å from the defect's middle. They and the axes are in the Cartesian frame of the primitive cell below. A small v is a vacancy.", "notes": ["In the search this charge was never the lowest, at any Fermi level in the gap, so it would be seen only out of equilibrium, as after light or irradiation."], "structure_in_HSE06": {"in_words": "One Sb lies between the sites, with 4 Si at 2.36 to 2.95 Å and 4 N at 2.85 to 2.92 Å. A 3-fold site of N is empty, 1.25 Å from the Sb.", "atoms_as_element_x_y_z_spin": ["Sb -0.42 -0.46 0.00 0.01", "Si 1.29 -0.06 -1.61 0.00", "Si 1.29 -0.06 1.61 0.00", "Si -1.90 1.38 0.00 0.34"]}, "spin_on_all_atoms_by_element": {"HSE06": {"N": 0.37, "Sb": 0.01, "Si": 0.62}, "DD-PBE0": {"N": 0.37, "Sb": 0.01, "Si": 0.62}, "r²SCAN": {"N": 0.38, "Sb": 0.0, "Si": 0.62}, "PBEsol": {"N": 0.38, "Sb": 0.01, "Si": 0.61}}, "isotopes": {"¹²¹Sb": {"I": "5/2", "γ/2π_MHz/T": 10.255, "Q_barn": -0.543, "natural_abundance_percent": 57.21, "tests_on_radicals": {"with s-like spin": {"all_electron_a_in_HSE06_MHz": 2781, "VASP's_error_percent": {"HSE06": 3, "r²SCAN": -2, "PBEsol": 7}}, "with pure p spin": {"all_electron_a_in_HSE06_MHz": -213, "VASP's_error_percent": {"HSE06": 0, "r²SCAN": 128, "PBEsol": -37}}, "VASP's_error_in_b_in_HSE06_percent": 0}}, "²⁹Si": {"I": "1/2", "γ/2π_MHz/T": -8.465, "natural_abundance_percent": 4.6832, "tests_on_radicals": {"with s-like spin": {"all_electron_a_in_HSE06_MHz": -416, "VASP's_error_percent": {"HSE06": 1, "r²SCAN": -5, "PBEsol": 2}}, "with pure p spin": {"all_electron_a_in_HSE06_MHz": -145, "VASP's_error_percent": {"HSE06": 3, "r²SCAN": -15, "PBEsol": 8}}, "VASP's_error_in_b_in_HSE06_percent": -1}}, "¹⁴N": {"I": "1", "γ/2π_MHz/T": 3.078, "Q_barn": 0.02044, "natural_abundance_percent": 99.632, "tests_on_radicals": {"with s-like spin": {"all_electron_a_in_HSE06_MHz": 127, "VASP's_error_percent": {"HSE06": 2, "r²SCAN": 13, "PBEsol": 5}}, "with pure p spin": {"all_electron_a_in_HSE06_MHz": 26.2, "VASP's_error_percent": {"HSE06": 6, "r²SCAN": 67, "PBEsol": 22}}, "VASP's_error_in_b_in_HSE06_percent": 3}}}, "about_the_shells": "No symmetry was imposed on the runs. The approximate point group has those of the crystal's operations that keep the nearby atoms within 0.07 Å (0.2 Å in a flexible network, if its bonds match), and the main spins and their couplings within 15%, in HSE06 or on a mesh if one was run. Spins and tensors are averaged over it, since the supercell and its k-point often have less symmetry than the defect. Where they split like nuclei by more than that, the group found is too low. A shell is the nuclei of one element that lie about as far from the defect's middle and whose principal values match within about 5% of the largest, by symmetry or by chance. Its values are their mean, and its place, neighbours and axis are those of one of them. Only the defect's own atoms, those with the most spin and the most strongly coupled are given, and none that lies nearly as close to the defect's image in the next cell. The values are for one frozen structure, whose spin can be gathered on fewer atoms than ESR finds. A real centre that hops or tunnels between like distortions shows their average, and one on another of the host's sites may differ.", "approximate_point_group": "Cs", "shells": [{"nucleus": "¹²¹Sb", "count": 1, "role": "the defect's own", "place_Å": "-0.42 -0.46 0.00", "from_the_nearest_atom_with_the_most_spin_Å": 2.36, "neighbours": "3 Si at 2.36 to 2.39 Å", "spin_on_each_atom": {"HSE06": 0.006, "DD-PBE0": 0.006, "r²SCAN": 0.004, "PBEsol": 0.007}, "spin_in_its_sphere_in_HSE06": {"s": -0.001, "p": -0.003, "d": 0.004, "f": 0.001}, "isotropic_a_MHz": {"HSE06": -30.6, "DD-PBE0": -31.0, "r²SCAN": -32.7, "PBEsol": -29.1}, "axial_b_MHz": {"HSE06": -3.07, "DD-PBE0": -3.09, "r²SCAN": -4.46, "PBEsol": -1.98}, "principal_values_in_HSE06_MHz": [-36.8, -28.1, -27.0], "axis_of_b_in_HSE06": "-0.62 0.79 0.00", "quadrupole_coupling_eQVzz/h_MHz": {"HSE06": 387, "DD-PBE0": 387, "r²SCAN": 373, "PBEsol": 349}, "η_in_HSE06": 0.4}, {"nucleus": "²⁹Si", "count": 1, "role": "the one with the most spin in HSE06", "place_Å": "-1.90 1.38 0.00", "neighbours": "3 N at 1.76 to 1.83 Å and 1 Sb at 2.36 Å", "spin_on_each_atom": {"HSE06": 0.339, "DD-PBE0": 0.339, "r²SCAN": 0.338, "PBEsol": 0.31}, "spin_in_its_sphere_in_HSE06": {"s": 0.051, "p": 0.086, "d": 0.035}, "isotropic_a_MHz": {"HSE06": -473, "DD-PBE0": -472, "r²SCAN": -468, "PBEsol": -464}, "axial_b_MHz": {"HSE06": -31.4, "DD-PBE0": -31.4, "r²SCAN": -31.2, "PBEsol": -27.7}, "principal_values_in_HSE06_MHz": [-536, -445, -438], "axis_of_b_in_HSE06": "0.92 0.39 0.00"}, {"nucleus": "²⁹Si", "count": 2, "place_Å": "-1.17 1.20 -3.01", "from_the_nearest_atom_with_the_most_spin_Å": 3.1, "neighbours": "4 N at 1.68 to 1.75 Å", "spin_on_each_atom": {"HSE06": 0.03, "DD-PBE0": 0.03, "r²SCAN": 0.031, "PBEsol": 0.031}, "spin_in_its_sphere_in_HSE06": {"s": 0.011, "p": 0.015, "d": 0.003}, "isotropic_a_MHz": {"HSE06": -103, "DD-PBE0": -103, "r²SCAN": -109, "PBEsol": -108}, "axial_b_MHz": {"HSE06": -5.64, "DD-PBE0": -5.65, "r²SCAN": -5.77, "PBEsol": -5.43}, "principal_values_in_HSE06_MHz": [-115, -98.1, -97.4], "axis_of_b_in_HSE06": "0.75 0.34 -0.57"}, {"nucleus": "¹⁴N", "count": 2, "place_Å": "-2.23 0.90 -1.74", "from_the_nearest_atom_with_the_most_spin_Å": 1.83, "neighbours": "3 Si at 1.68 to 1.83 Å", "spin_on_each_atom": {"HSE06": 0.097, "DD-PBE0": 0.097, "r²SCAN": 0.098, "PBEsol": 0.093}, "spin_in_its_sphere_in_HSE06": {"s": 0.018, "p": 0.046}, "isotropic_a_MHz": {"HSE06": 58.2, "DD-PBE0": 58.3, "r²SCAN": 61.6, "PBEsol": 54.0}, "core's_part_of_a_in_HSE06_MHz": -2.57, "axial_b_MHz": {"HSE06": 3.75, "DD-PBE0": 3.76, "r²SCAN": 3.81, "PBEsol": 3.54}, "principal_values_in_HSE06_MHz": [65.7, 54.6, 54.3], "axis_of_b_in_HSE06": "-0.22 0.00 0.98", "quadrupole_coupling_eQVzz/h_MHz": {"HSE06": -1.87, "DD-PBE0": -1.88, "r²SCAN": -1.85, "PBEsol": -1.73}, "η_in_HSE06": 0.39}, {"nucleus": "²⁹Si", "count": 1, "place_Å": "-3.17 -3.03 0.00", "from_the_nearest_atom_with_the_most_spin_Å": 4.59, "neighbours": "4 N at 1.73 to 1.74 Å", "spin_on_each_atom": {"HSE06": 0.018, "DD-PBE0": 0.018, "r²SCAN": 0.019, "PBEsol": 0.019}, "spin_in_its_sphere_in_HSE06": {"s": 0.006, "p": 0.009, "d": 0.002}, "isotropic_a_MHz": {"HSE06": -56.3, "DD-PBE0": -56.2, "r²SCAN": -61.6, "PBEsol": -62.1}, "axial_b_MHz": {"HSE06": -3.4, "DD-PBE0": -3.41, "r²SCAN": -3.57, "PBEsol": -3.32}, "principal_values_in_HSE06_MHz": [-63.0, -53.0, -52.7], "axis_of_b_in_HSE06": "-0.34 0.94 0.00"}, {"nucleus": "¹⁴N", "count": 1, "place_Å": "-3.41 -1.31 0.00", "from_the_nearest_atom_with_the_most_spin_Å": 3.09, "neighbours": "3 Si at 1.73 to 1.77 Å", "spin_on_each_atom": {"HSE06": 0.057, "DD-PBE0": 0.057, "r²SCAN": 0.058, "PBEsol": 0.054}, "spin_in_its_sphere_in_HSE06": {"s": 0.008, "p": 0.019}, "isotropic_a_MHz": {"HSE06": 25.8, "DD-PBE0": 25.9, "r²SCAN": 28.7, "PBEsol": 23.6}, "core's_part_of_a_in_HSE06_MHz": -1.05, "axial_b_MHz": {"HSE06": 1.78, "DD-PBE0": 1.78, "r²SCAN": 1.86, "PBEsol": 1.66}, "principal_values_in_HSE06_MHz": [29.4, 24.1, 24.0], "axis_of_b_in_HSE06": "0.44 0.90 0.00", "quadrupole_coupling_eQVzz/h_MHz": {"HSE06": -2.27, "DD-PBE0": -2.28, "r²SCAN": -2.25, "PBEsol": -2.1}, "η_in_HSE06": 0.11}, {"nucleus": "¹⁴N", "count": 1, "place_Å": "-3.72 2.88 0.00", "from_the_nearest_atom_with_the_most_spin_Å": 2.36, "neighbours": "3 Si at 1.76 to 1.77 Å", "spin_on_each_atom": {"HSE06": 0.042, "DD-PBE0": 0.043, "r²SCAN": 0.041, "PBEsol": 0.042}, "spin_in_its_sphere_in_HSE06": {"s": 0.002, "p": 0.015}, "isotropic_a_MHz": {"HSE06": 5.76, "DD-PBE0": 5.77, "r²SCAN": 7.04, "PBEsol": 3.96}, "core's_part_of_a_in_HSE06_MHz": -1.23, "axial_b_MHz": {"HSE06": 1.54, "DD-PBE0": 1.54, "r²SCAN": 1.55, "PBEsol": 1.42}, "principal_values_in_HSE06_MHz": [8.84, 4.22, 4.22], "axis_of_b_in_HSE06": "-0.59 0.81 0.00", "quadrupole_coupling_eQVzz/h_MHz": {"HSE06": -1.55, "DD-PBE0": -1.56, "r²SCAN": -1.46, "PBEsol": -1.37}, "η_in_HSE06": 0.22}, {"nucleus": "¹⁴N", "count": 2, "place_Å": "-1.96 0.67 -4.46", "from_the_nearest_atom_with_the_most_spin_Å": 4.51, "neighbours": "3 Si at 1.71 to 1.73 Å", "spin_on_each_atom": {"HSE06": 0.008, "DD-PBE0": 0.007, "r²SCAN": 0.008, "PBEsol": 0.009}, "spin_in_its_sphere_in_HSE06": {"s": 0.002, "p": 0.003}, "isotropic_a_MHz": {"HSE06": 4.9, "DD-PBE0": 4.87, "r²SCAN": 5.41, "PBEsol": 5.71}, "core's_part_of_a_in_HSE06_MHz": -0.14, "axial_b_MHz": {"HSE06": 0.32, "DD-PBE0": 0.32, "r²SCAN": 0.33, "PBEsol": 0.31}, "principal_values_in_HSE06_MHz": [5.54, 4.62, 4.54], "axis_of_b_in_HSE06": "-0.07 0.24 0.97", "quadrupole_coupling_eQVzz/h_MHz": {"HSE06": -2.09, "DD-PBE0": -2.09, "r²SCAN": -2.02, "PBEsol": -1.94}, "η_in_HSE06": 0.24}], "agreement_between_methods": {"about": "Each is against HSE06. The overlap is 1 − Σ|s − s′|/Σ(|s| + |s′|) over all atoms, and is 1 where their spins are the same. The counts and the mean are over the shells above that have a principal value of 5 MHz or more in HSE06, and the mean is of the changes' sizes, in the principal value whose axis lies nearest to that of HSE06's largest. DD-PBE0 has nearly HSE06's share of exact exchange in this host, so their agreement is little test.", "DD-PBE0": {"overlap_of_the_atoms'_spins": 1.0, "shells_with_the_same_sign_of_a": "8 of 8", "same_strongest_shell": true, "mean_change_in_the_largest_principal_value_percent": 0}, "r²SCAN": {"overlap_of_the_atoms'_spins": 0.99, "shells_with_the_same_sign_of_a": "8 of 8", "same_strongest_shell": true, "mean_change_in_the_largest_principal_value_percent": 9}, "PBEsol": {"overlap_of_the_atoms'_spins": 0.96, "shells_with_the_same_sign_of_a": "8 of 8", "same_strongest_shell": true, "mean_change_in_the_largest_principal_value_percent": 10}}, "host_crystal": {"space_group": "P6_3/m", "primitive_cell_Å": ["0.0000 0.0000 -2.9061", "3.8027 -6.5865 0.0000", "-7.6055 0.0000 0.0000"], "supercell_matrix": [[0, 2, 1], [0, 1, -1], [-4, -1, 0]], "nearest_image_Å": 13.2}, "run_times": ["a rough start in PBEsol or PBEsol+U, an HSE06 relaxation, and the couplings in HSE06 and then in the three other methods, in VASP (168 atoms): 5,514 s on 16 vCPUs (AMD EPYC)."]}